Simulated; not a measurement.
{"formula": "CaNiOTe", "space_group": "P2_1/m", "property": "magnetic ground state among collinear orders", "method": {"name": "r²SCAN", "program": "dft", "known_error": "On insulators without a U in our tests, it told rightly whether a magnet has a net moment or is an antiferromagnet in 124 of 135, missed measured ordered moments by 0.4 μB on average, and gave an order to 9 of 22 that really have none. Its competing phases and elements may have used one too. Put on one zero, their energies agreed within 0.13 meV per atom in nine of ten, but about one magnetic run in fifty ended in another state."}, "notes": ["The moments are spins alone, and a site's is that within a sphere whose radius is about 0.4 of its atom's shortest bond.", "The values with spin–orbit coupling rest on a further run, with no atom moved and the spins started along c. All the others leave it out."], "caution": "Some of these results are doubtful; see the notes after them.", "structure": {"cell": {"a": 4.052, "b": 4.509, "c": 8.083, "beta": 90}, "sites": [["Ca", "2e", 0.2486, 0.25, 0.4464], ["Ni", "2e", 0.7269, 0.25, 0.8254], ["O", "2e", 0.7485, 0.25, 0.5838], ["Te", "2e", 0.7444, 0.25, 0.1407]], "relaxed_in": "r²SCAN", "starting_structure": "a calculated one from the Open Quantum Materials Database"}, "values": {"magnetic_order": "antiferromagnetic", "kind_of_order_is_decided_in_this_method": true, "net_moment_μB_per_formula_unit": 0.0, "site_moments_μB": {"Ni": [1.2, -1.2]}, "with_spin_orbit": {"sizes_of_spin_moments_μB": {"Ni": 1.2}}, "without_it_on_the_same_k_points": {"sizes_of_spin_moments_μB": {"Ni": 1.2}}, "list_of_orders": [{"order": "the ground state's order (spins opposed in half of the Ni–Ni pairs at 4.05 Å, all at 6.01 Å and all at 6.06 Å)", "energy_meV_per_magnetic_atom": -253}, {"order": "spins opposed in half of the Ni–Ni pairs at 4.05 Å, none at 6.01 Å and all at 6.06 Å", "energy_meV_per_magnetic_atom": -252}, {"order": "spins opposed in all of the Ni–Ni pairs at 4.05 Å, none at 6.01 Å and all at 6.06 Å", "energy_meV_per_magnetic_atom": -237}, {"order": "spins opposed in all of the Ni–Ni pairs at 4.05 Å, all at 6.01 Å and all at 6.06 Å", "energy_meV_per_magnetic_atom": -236}, {"order": "parallel spins", "energy_meV_per_magnetic_atom": 0}]}, "ground_state": {"method": "r²SCAN", "program": "dft", "energy_above_hull_meV_per_atom": 198}, "notes_on_the_results": {"notes": ["By their coarse meshes of k-points, the list's energies can be several meV off.", "The crystal's relaxation began in space group P4/nmm with 8 atoms in the primitive cell, and didn't keep that symmetry.", "Spins are opposed in half of the Ni–Ni pairs at 4.05 Å and in all at 4.24 Å. The spins form alternating (101) layers, 3.6 Å apart. In the usual tetragonal axes of the undistorted crystal, they are (102) layers. The pairs that Te bridges at over 140° are Ni–Te–Ni at 6.06 Å (169°), all opposed.", "This is the lowest state found from 33 collinear starts. The list's distances and energies, per Ni, are from rougher runs with fewer k-points, on one structure close to the final one. With the two compared states relaxed and with the full k-points, this state lies 122 meV per Ni below parallel spins. The list leaves out further states, from −224 up. In the list, the state at 0 is a metal.", "The starting structure's symmetry leaves electrons in a partly filled degenerate level, which this order's lower symmetry splits. Parallel spins weren't found with it split alike, so the difference between the two isn't a coupling of spins alone.", "Without a U, the gap in r²SCAN of a compound with moments on an open d shell can be several times too narrow."]}}